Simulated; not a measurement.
{"material": "amorphous Sb₁₆Te₆₉Se₁₅", "nominal_atomic_percent": {"Sb": 16.0, "Se": 15.0, "Te": 69.0}, "how_its_cells_were_made": "A learned potential (a NEP) cooled 6 melts of about 100 atoms (starting temperature 1200 K) at 0.7 K/ps, under 0.3 GPa, and another, PET-MAD, annealed them. VASP, in r²SCAN+rVV10 without spin, then relaxed each glass's atoms and volume at 0 K. The melts were cooled under a load, which was chosen to bring six trial glasses near their measured densities. So fast a quench leaves more disorder than a real glass has, and the composition may really crystallise or unmix.", "cell": "Number 4 of 6. One cell's values scatter about the glass's.", "atoms_in_the_cell": {"Sb": 16, "Se": 15, "Te": 69}, "structure": {"method": "A learned potential's quench, last relaxed in r²SCAN+rVV10 by our DFT code.", "cubic_cell_side_angstrom": 15.227, "positions_angstrom": {"Sb": [[3.61, 10.39, 2.0], [10.07, 14.15, 5.59], [12.94, 2.03, 5.36], [0.75, 8.77, 7.12], [8.74, 2.71, 14.29], [0.54, 1.39, 11.63], [7.25, 9.56, 13.32], [3.73, 6.03, 6.2], [9.83, 4.14, 8.12], [0.49, 5.86, 4.17], [4.64, 8.05, 9.46], [8.46, 5.55, 11.9], [6.66, 11.41, 7.89], [2.78, 11.7, 9.65], [7.33, 10.66, 1.51], [5.21, 5.85, 15.12]], "Se": [[6.24, 3.78, 13.71], [5.69, 9.33, 3.1], [5.57, 11.04, 14.79], [10.41, 4.07, 10.7], [11.4, 1.47, 14.69], [4.83, 8.48, 6.84], [9.92, 5.06, 14.07], [10.38, 1.57, 5.14], [2.03, 10.19, 4.12], [3.06, 6.35, 3.7], [8.4, 8.63, 0.23], [6.12, 10.1, 10.1], [2.3, 9.08, 9.97], [1.33, 6.14, 7.26], [15.17, 2.32, 14.06]], "Te": [[7.84, 5.29, 5.35], [12.34, 7.9, 1.54], [0.58, 14.41, 3.34], [13.27, 6.47, 10.21], [8.29, 2.64, 2.1], [5.97, 2.86, 9.37], [13.91, 12.46, 9.33], [2.75, 4.67, 14.35], [14.05, 14.23, 14.52], [10.02, 13.51, 2.46], [9.98, 7.77, 4.15], [2.65, 7.99, 0.75], [7.1, 2.64, 5.63], [12.98, 1.41, 10.96], [1.2, 1.09, 8.37], [10.5, 11.02, 5.96], [3.73, 15.05, 2.16], [15.15, 4.95, 1.47], [1.21, 4.06, 10.59], [13.89, 8.96, 9.11], [11.07, 1.78, 2.07], [1.31, 13.78, 0.46], [12.5, 4.81, 4.98], [5.53, 7.39, 12.65], [7.3, 15.0, 15.02], [11.64, 11.43, 11.75], [9.45, 12.99, 14.74], [15.21, 9.02, 2.93], [13.76, 8.95, 5.33], [2.35, 8.87, 13.38], [6.98, 14.76, 12.23], [10.28, 10.77, 3.03], [13.04, 13.81, 2.65], [11.0, 6.72, 7.82], [0.91, 12.76, 11.58], [12.83, 13.45, 5.42], [8.98, 12.56, 11.93], [9.04, 8.32, 8.97], [7.11, 5.36, 8.82], [0.94, 3.07, 5.0], [14.94, 9.85, 13.51], [3.23, 13.19, 13.18], [13.76, 0.01, 8.63], [3.85, 3.99, 11.82], [12.33, 11.94, 14.41], [4.05, 11.2, 6.55], [0.41, 2.0, 2.49], [6.6, 14.04, 9.01], [12.84, 3.4, 13.63], [5.23, 3.52, 2.16], [6.46, 14.3, 5.66], [0.84, 12.07, 7.59], [5.74, 13.41, 3.06], [10.3, 14.33, 8.45], [8.7, 1.83, 11.29], [8.29, 9.22, 5.89], [3.84, 14.88, 9.18], [4.74, 1.6, 0.2], [3.73, 0.59, 12.23], [9.87, 11.59, 8.9], [4.44, 2.73, 5.04], [3.53, 3.17, 7.86], [3.73, 14.1, 6.32], [9.82, 8.01, 11.72], [12.3, 5.09, 1.91], [13.04, 7.88, 14.02], [15.03, 5.8, 12.33], [8.76, 5.48, 2.63], [12.93, 3.66, 7.69]]}}, "density": {"method": "The volume that VASP's r²SCAN+rVV10 gave after the learned potential's quench.", "known_error": "It was about 4% under the measured density in 32 chalcogenide glasses and films.", "g_per_cm3": 5.61}, "thermal_conductivity": {"method": "Calculated by the harmonic theory of Allen and Feldman, in r²SCAN+rVV10 without spin, by our plane-wave PAW DFT code. That relaxed the cell's atoms again at its volume, to 0.003 eV/Å, and found its force constants by perturbation theory, at 300 eV and Γ. They were interpolated to 4×4×4 wavevectors. The long-ranged forces of the Born charges are left out in this cell, where the filled and empty levels at that k-point, which may be a defect's, lie within 0.5 eV, and the levels there are smeared by 0.05 eV. A mode's diffusivity sums its couplings to the others by the heat flux, and we gave that sum's delta function a Gaussian's standard deviation of 0.27 meV, which is four spacings of the lower half of the modes. The modes have Bose–Einstein statistics, and the structure is frozen at every temperature. Anharmonicity, the long free paths of sound waves, any electrons' heat and a film's interfaces are left out.", "known_error": "It usually reads low, and it failed its check on changes. For about 35 chalcogenide glasses and films at room temperature, it gave a median of about 0.75 of the measured value, and 0.6 to 1.15 for eight in ten. Most bulk selenides read about 0.7, as did Ge₂Sb₂Te₅, the best-measured film, while one laboratory's films and two Te-rich glasses mostly read high. It followed the changes among bulk Ge–Ga–Se glasses, but among like tellurides it did worse than assuming none. Other temperatures are unchecked, and many such glasses soften or crystallise below 600 K.", "cautions": ["Some of these results are doubtful; see the notes after them."], "at_300_k_w_per_m_k": 0.156, "along_x_y_and_z_at_300_k_w_per_m_k": [0.159, 0.138, 0.17], "by_temperature_w_per_m_k": {"100 K": 0.146, "150 K": 0.152, "200 K": 0.154, "250 K": 0.155, "300 K": 0.156, "400 K": 0.157, "500 K": 0.157, "600 K": 0.157}, "notes_on_the_results": {"cautions": ["In this cell, some interpolated modes away from Γ are imaginary, and are left out."]}}, "run_times": ["r²SCAN+rVV10 relaxation, perturbation theory and Allen–Feldman sums in our DFT code (100 atoms): 3,009 s on 16 vCPUs (AMD EPYC)."]}